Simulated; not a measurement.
{"material": "amorphous SiO₂/largely crystalline HfO₂ with an oxide layer of 50% Sm and 50% V", "family": "dipole layers between amorphous silica and largely crystalline hafnia", "design": {"dopant": "Sm", "codopant": "V", "share": 50}, "added_cations_1e14_per_cm2": {"Sm": 3.63, "V": 3.63}, "method": "Learned potentials made this structure. NEP89 quenched the two films, and PET-MAD relaxed them, and then, with every mass set to 25 u, melted the middle of the stack at 5000 K, held it at 3200 K for 4.5 ps, cooled it to 1400 K in 9 ps and then to 100 K, and relaxed it. r²SCAN in our DFT code at 500 eV (PAW, Γ point, dipole correction) then relaxed it for up to 12 steps, towards 0.12 eV/Å. Atoms tagged 0 stayed where the potentials put them, and those tagged 2 moved as one body. The undoped stacks' and crystalline oxides' values were calculated beforehand in our DFT code, with the same PAW files. A threshold shift is the vacuum step of a blank, which is the same stack with a layer of HfO₂, less this stack's. The learned potential is poor for open 4f shells, so it melted Y in place of Sm, and only the DFT relaxation tells the two apart. There Sm is trivalent, with its 4f electrons held in the core, so their levels are left out of the gap.", "check_against_measurements": "This method missed its check: for six elements, differences between mean shifts were 0.32 V off, where 0.25 was allowed and predicting no change gives 0.44. That supports a large change's direction, and not its size. The other quantities are unchecked. No measured shift was compared for Sm. No measured shift was compared for V.", "limits": "There is no silicon channel, gate metal or fixed charge, and the layer was put at the interface by hand. The potentials have no explicit long-range electrostatics. PET-MAD's energies favour large dipoles more than r²SCAN's do, so it probably exaggerates differences between layers. The slab's free faces can set its gap. The melt's height is fixed by an assumed volume for each oxide, which the added thickness mostly repeats.", "note": "This is one small glass. Its step scatters from glass to glass by 0.6 to 1.2 V, depending on the layer, so only the mean of many is a prediction. A state's shares are as our DFT code divides it among the atoms, and another division would give other shares.", "caution": "Some of these results are doubtful; see the notes after them.", "zero_of_the_shifts": "The blank only adds HfO₂ to HfO₂, which should shift nothing, yet its vacuum step lies 0.26 ± 0.05 V from that of the stack with no layer, for an unknown cause. So the zero of these shifts is unsure by about that much, and those from the blank were mostly more negative than the measured ones. This layer's mean shift is negative from the blank and positive from the stack with no layer, so the calculation doesn't show which way it moves a threshold.", "threshold_shift_of_all_cells_V": {"mean": -0.241, "standard_error": 0.066, "cells": 127, "mean_from_the_stack_with_no_layer": 0.026}, "r2SCAN": {"vacuum_step_hafnia_less_silica_eV": -0.656, "slab_gap_eV": 2.504, "highest_filled_state_shares": {"O": 0.95, "Si": 0.0, "Hf": 0.04, "Sm": 0.0, "V": 0.0}, "lowest_empty_state_shares": {"O": 0.27, "Si": 0.01, "Hf": 0.01, "Sm": 0.01, "V": 0.7}, "threshold_shift_V": -1.343, "largest_force_left_eV_per_angstrom": 0.142, "dopants": {"Sm": {"effective_coordination_number": 5.37, "oxygen_bond_angstrom": 2.324, "share_of_its_oxygens_on_Si": 0.0, "share_of_its_oxygens_on_Hf": 0.58}, "V": {"effective_coordination_number": 4.0, "oxygen_bond_angstrom": 1.723, "share_of_its_oxygens_on_Si": 0.12, "share_of_its_oxygens_on_Hf": 0.41}}, "Si_O_Si_bridges": 47, "oxygens_on_one_Si": 2, "O_O_bonds": 0}, "HSE06_on_that_structure": {"vacuum_step_hafnia_less_silica_eV": -0.719, "slab_gap_eV": 3.745}, "structure_from_the_learned_potentials": {"cell_angstrom": [10.5, 10.5, 30.0], "elements": "O O O O Si O O Si O O O Si O O Si O O Si O O O O O O O O O O Si O Si O Si O O Si O Si O O O O Si O Si O O Si O O Si Si Si O O Si O O O O O Si Si O Si Si O Si Si Si O O O O O O O O O O O Hf Hf O Hf Hf O O O O O O O O O O O O O Hf O Hf O Hf O O O Hf O O O O Hf O O O O O Hf O Hf O Hf Hf Hf Hf Hf Hf Hf Hf O O O Hf Hf O O Hf O O O Hf O Hf O O O O O Sm O Sm O O O V O Sm O O V O O V V O O Sm", "tags": "101111010100111100110011010010011000100010010101010101110000000101001001112111112221212111222121222222121211122211112212112111112122122222221112111111111111111111111111", "positions_angstrom": [[1.016, 2.013, 9.877], [8.316, 8.392, 5.564], [4.975, 4.218, 11.72], [1.734, 0.698, 11.97], [1.416, 2.215, 11.43], [8.848, 4.786, 12.37], [6.318, 6.711, 5.386], [4.025, 3.543, 10.579], [1.421, 1.264, 5.64], [6.418, 0.699, 10.544], [6.534, 1.057, 6.065], [5.37, 5.598, 6.078], [4.3, 9.704, 10.424], [4.088, 4.788, 9.519], [8.772, 8.978, 11.597], [0.137, 2.844, 12.2], [9.181, 1.003, 5.706], [1.27, 0.757, 8.937], [7.956, 10.124, 12.365], [8.038, 2.248, 11.973], [0.269, 9.429, 5.841], [5.67, 9.144, 5.873], [8.597, 7.529, 12.314], [3.403, 7.429, 9.327], [2.613, 5.385, 7.681], [6.832, 5.974, 11.167], [7.86, 4.992, 8.242], [8.038, 2.604, 7.423], [5.453, 5.764, 11.964], [3.978, 0.631, 5.841], [2.709, 4.539, 6.297], [9.244, 6.196, 10.168], [3.717, 8.206, 10.734], [3.137, 3.019, 6.594], [5.168, 0.045, 8.138], [8.206, 8.943, 8.465], [1.381, 9.875, 9.733], [0.126, 0.5, 6.223], [1.202, 4.577, 5.704], [2.591, 0.856, 8.01], [2.619, 3.294, 11.38], [9.595, 8.329, 7.886], [6.825, 8.054, 6.147], [4.547, 7.094, 11.582], [2.78, 1.459, 6.509], [4.379, 2.048, 9.937], [8.992, 4.563, 5.902], [8.39, 6.122, 11.556], [10.44, 6.802, 5.912], [5.98, 1.066, 13.226], [10.389, 5.257, 6.385], [1.321, 9.749, 11.348], [3.793, 6.082, 8.521], [10.333, 9.326, 11.691], [9.273, 3.633, 10.051], [7.066, 0.938, 12.027], [3.939, 5.173, 5.409], [8.042, 10.459, 7.899], [7.034, 8.044, 7.776], [0.086, 0.824, 7.836], [4.993, 6.322, 7.478], [9.786, 8.22, 6.271], [7.77, 4.099, 6.892], [8.223, 8.912, 10.067], [9.235, 4.966, 9.112], [5.032, 0.518, 9.714], [6.305, 4.276, 6.234], [5.329, 0.082, 6.515], [9.178, 3.35, 11.659], [7.97, 1.132, 6.788], [10.423, 5.112, 8.02], [2.372, 8.519, 11.69], [4.552, 7.04, 20.946], [9.186, 4.138, 20.745], [5.82, 7.026, 24.56], [4.034, 4.403, 15.679], [4.718, 3.693, 20.993], [2.166, 9.606, 19.36], [7.119, 2.531, 20.216], [3.939, 6.615, 18.219], [8.582, 1.775, 22.798], [1.862, 8.772, 24.186], [4.448, 0.023, 23.087], [5.223, 1.087, 18.425], [9.696, 3.525, 23.087], [5.396, 4.4, 17.336], [5.86, 5.27, 22.604], [6.579, 3.021, 16.792], [0.802, 1.39, 14.911], [10.019, 7.132, 20.99], [8.261, 7.021, 24.612], [3.01, 0.023, 24.611], [3.333, 5.273, 22.799], [0.561, 9.223, 14.311], [0.569, 7.025, 24.558], [1.532, 6.981, 16.431], [5.82, 3.522, 24.562], [0.612, 8.771, 22.601], [3.01, 3.522, 24.614], [1.861, 5.272, 24.186], [8.261, 0.022, 24.61], [7.114, 8.772, 24.188], [6.824, 9.173, 16.325], [1.862, 1.77, 24.186], [2.309, 2.016, 17.156], [0.61, 5.273, 22.6], [9.789, 10.411, 20.878], [2.339, 7.93, 18.104], [3.608, 4.03, 18.396], [3.333, 1.774, 22.798], [8.584, 8.772, 22.797], [8.581, 5.274, 22.796], [0.295, 5.412, 20.352], [7.28, 6.773, 20.945], [6.001, 5.07, 19.183], [1.942, 6.849, 19.878], [8.261, 3.524, 24.614], [5.86, 1.765, 22.604], [3.682, 5.431, 19.89], [0.61, 1.764, 22.602], [3.338, 0.407, 17.944], [3.034, 5.999, 13.906], [7.113, 1.771, 24.188], [6.036, 8.266, 20.565], [5.556, 7.859, 17.06], [1.876, 2.914, 18.942], [8.916, 1.523, 19.902], [7.054, 4.801, 20.814], [4.447, 3.524, 23.09], [5.204, 1.74, 20.335], [3.01, 7.022, 24.612], [5.861, 8.77, 22.604], [5.106, 10.334, 20.934], [9.698, 0.024, 23.085], [7.113, 5.272, 24.188], [3.333, 8.773, 22.797], [0.57, 3.525, 24.556], [4.448, 7.025, 23.087], [5.82, 0.024, 24.56], [0.569, 0.023, 24.558], [5.973, 6.008, 16.314], [0.578, 8.872, 20.403], [0.07, 8.305, 18.591], [9.698, 7.023, 23.085], [0.444, 5.02, 18.314], [4.093, 9.048, 17.769], [9.282, 6.621, 16.641], [1.942, 9.736, 16.558], [5.691, 5.817, 13.572], [8.683, 8.72, 17.568], [6.731, 8.166, 18.718], [6.744, 0.904, 16.878], [3.092, 1.569, 19.693], [0.02, 2.227, 19.086], [3.702, 9.84, 13.752], [4.44, 5.888, 14.813], [3.429, 2.053, 13.847], [2.41, 8.147, 14.386], [4.628, 0.731, 15.886], [0.485, 4.609, 15.581], [4.451, 0.773, 14.172], [9.541, 10.312, 16.318], [4.23, 7.555, 15.431], [0.553, 10.37, 15.564], [0.228, 5.806, 16.732], [1.983, 4.297, 20.45], [8.148, 0.36, 18.562], [2.113, 3.093, 15.266]]}, "structure_after_r2SCAN": {"cell_angstrom": [10.5, 10.5, 30.0], "elements": "O O O O Si O O Si O O O Si O O Si O O Si O O O O O O O O O O Si O Si O Si O O Si O Si O O O O Si O Si O O Si O O Si Si Si O O Si O O O O O Si Si O Si Si O Si Si Si O O O O O O O O O O O Hf Hf O Hf Hf O O O O O O O O O O O O O Hf O Hf O Hf O O O Hf O O O O Hf O O O O O Hf O Hf O Hf Hf Hf Hf Hf Hf Hf Hf O O O Hf Hf O O Hf O O O Hf O Hf O O O O O Sm O Sm O O O V O Sm O O V O O V V O O Sm", "tags": "101111010100111100110011010010011000100010010101010101110000000101001001112111112221212111222121222222121211122211112212112111112122122222221112111111111111111111111111", "positions_angstrom": [[1.055, 2.021, 9.875], [8.316, 8.392, 5.564], [5.016, 4.272, 11.726], [1.773, 0.73, 11.978], [1.47, 2.241, 11.424], [8.855, 4.789, 12.335], [6.318, 6.711, 5.386], [4.086, 3.564, 10.583], [1.421, 1.264, 5.64], [6.496, 0.695, 10.499], [6.534, 1.057, 6.065], [5.37, 5.598, 6.078], [4.366, 9.713, 10.417], [4.121, 4.793, 9.507], [8.821, 8.962, 11.597], [0.21, 2.916, 12.174], [9.181, 1.003, 5.706], [1.27, 0.757, 8.937], [8.009, 10.117, 12.35], [8.171, 2.216, 11.896], [0.269, 9.429, 5.841], [5.67, 9.144, 5.873], [8.612, 7.518, 12.304], [3.408, 7.432, 9.333], [2.613, 5.385, 7.681], [6.872, 5.985, 11.047], [7.86, 4.992, 8.242], [8.038, 2.604, 7.423], [5.532, 5.81, 11.922], [3.978, 0.631, 5.841], [2.709, 4.539, 6.297], [9.288, 6.202, 10.152], [3.758, 8.229, 10.723], [3.137, 3.019, 6.594], [5.168, 0.045, 8.138], [8.206, 8.943, 8.465], [1.388, 9.89, 9.758], [0.126, 0.5, 6.223], [1.202, 4.577, 5.704], [2.591, 0.856, 8.01], [2.676, 3.312, 11.364], [9.595, 8.329, 7.886], [6.825, 8.054, 6.147], [4.598, 7.123, 11.57], [2.78, 1.459, 6.509], [4.45, 2.065, 9.95], [8.992, 4.563, 5.902], [8.411, 6.127, 11.522], [10.44, 6.802, 5.912], [6.138, 1.194, 13.164], [10.389, 5.257, 6.385], [1.36, 9.772, 11.378], [3.793, 6.082, 8.521], [10.388, 9.286, 11.723], [9.313, 3.633, 10.022], [7.173, 0.945, 11.964], [3.939, 5.173, 5.409], [8.042, 10.459, 7.899], [7.034, 8.044, 7.776], [0.086, 0.824, 7.836], [4.993, 6.322, 7.478], [9.786, 8.22, 6.271], [7.77, 4.099, 6.892], [8.266, 8.912, 10.065], [9.235, 4.966, 9.112], [5.085, 0.532, 9.713], [6.305, 4.276, 6.234], [5.329, 0.082, 6.515], [9.247, 3.371, 11.628], [7.97, 1.132, 6.788], [10.423, 5.112, 8.02], [2.453, 8.576, 11.713], [5.151, 7.315, 21.038], [9.986, 4.17, 20.948], [6.426, 7.318, 24.65], [4.602, 4.559, 15.739], [5.382, 4.02, 21.054], [2.747, 9.935, 19.427], [7.674, 2.942, 20.265], [4.408, 7.035, 18.252], [9.189, 2.066, 22.887], [2.469, 9.063, 24.276], [5.055, 0.315, 23.177], [5.776, 1.359, 18.43], [10.303, 3.817, 23.177], [5.932, 4.703, 17.37], [6.467, 5.561, 22.694], [7.218, 3.415, 16.88], [1.114, 1.786, 14.988], [10.609, 7.423, 21.082], [8.868, 7.313, 24.702], [3.616, 0.314, 24.7], [3.94, 5.565, 22.888], [0.819, 9.605, 14.351], [1.176, 7.316, 24.648], [1.888, 7.279, 16.559], [6.426, 3.814, 24.652], [1.218, 9.063, 22.691], [3.617, 3.814, 24.704], [2.468, 5.564, 24.276], [8.868, 0.314, 24.7], [7.721, 9.063, 24.277], [7.277, 9.432, 16.32], [2.469, 2.062, 24.276], [2.829, 2.411, 17.177], [1.217, 5.565, 22.69], [10.394, 10.72, 20.984], [2.777, 8.306, 18.166], [4.139, 4.401, 18.431], [3.94, 2.066, 22.888], [9.191, 9.064, 22.887], [9.188, 5.565, 22.886], [0.869, 5.666, 20.537], [7.872, 6.997, 20.925], [6.454, 5.459, 19.203], [2.492, 7.182, 19.967], [8.867, 3.816, 24.704], [6.467, 2.056, 22.694], [4.199, 5.834, 19.894], [1.216, 2.055, 22.692], [3.871, 0.795, 17.899], [3.292, 6.014, 14.146], [7.719, 2.062, 24.278], [6.673, 8.491, 20.676], [5.948, 8.196, 17.028], [2.421, 3.266, 18.989], [9.555, 1.919, 20.095], [7.377, 4.988, 20.842], [5.054, 3.816, 23.18], [5.748, 2.002, 20.346], [3.617, 7.314, 24.702], [6.468, 9.062, 22.694], [5.655, 10.664, 21.021], [10.305, 0.315, 23.175], [7.72, 5.564, 24.278], [3.94, 9.064, 22.887], [1.176, 3.816, 24.646], [5.055, 7.316, 23.177], [6.427, 0.315, 24.65], [1.176, 0.315, 24.648], [6.356, 6.313, 16.281], [1.186, 9.181, 20.529], [0.632, 8.641, 18.71], [10.305, 7.315, 23.175], [0.972, 5.254, 18.46], [4.424, 9.41, 17.496], [9.636, 6.851, 16.949], [2.173, 10.151, 16.607], [5.926, 5.943, 13.49], [9.126, 9.042, 17.769], [7.054, 8.518, 18.742], [7.438, 1.246, 16.872], [3.689, 1.93, 19.692], [0.626, 2.418, 19.102], [3.922, 10.052, 13.886], [4.842, 6.083, 14.869], [3.676, 2.246, 13.802], [2.604, 8.296, 14.485], [5.051, 1.107, 15.891], [0.744, 4.956, 15.708], [4.696, 0.992, 14.212], [9.796, 10.739, 16.37], [4.629, 7.768, 15.352], [0.836, 10.762, 15.608], [0.606, 6.081, 16.93], [2.598, 4.622, 20.518], [8.652, 0.741, 18.796], [2.529, 3.548, 15.244]]}, "notes_on_the_results": {"known_limit": "Where our DFT code holds a lanthanide's 4f shell in the core, it uses pslibrary's PAW files with an added f projector. That projector was set by agreement with VASP, so a repeat in VASP isn't wholly independent. "}, "run_times": ["melt and quench of 2 cells with the learned potential PET-MAD, 64 runs (168 atoms): 2,203 to 5,305 s each on 4 vCPUs (AMD EPYC, Intel Xeon).", "r²SCAN relaxation in our DFT code, 128 runs (168 atoms): 153 to 782 s each on 16 vCPUs (AMD EPYC, Intel Xeon).", "HSE06 single point in our DFT code, 4 runs (168 atoms): 536 to 917 s each on 16 vCPUs (AMD EPYC)."]}